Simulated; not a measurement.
{"formula": "C10H4ClMnO4S", "space_group": "P-1", "property": "Bader charges", "method": {"name": "r²SCAN+rVV10, with Bader's analysis of the density", "program": "our DFT code", "known_error": "In our tests on over 100 crystals, our DFT code's and VASP's mean charges of an element differed by 0.01 e in the median, and by about 0.3 e at most, in perchlorates, where our DFT code's match a calculation with all the electrons."}, "notes": ["Sites are numbered by element in the order of the structure's list, and are given only where an element's atoms differ by 0.05 e or more.", "A Bader charge is not an oxidation state: in a salt it's usually smaller, and in an alloy it also counts how the atoms share the space.", "Our own script averages the atoms' charges, and gives any maximum of the density on a bond between two like atoms of a non-metal or metalloid to those atoms.", "The remaining notes are on the crystal's structure and ground state.", "In a crystal of molecules, the gap in r²SCAN+rVV10 was typically 35 to 45% narrower than by G₀W₀ in our tests."], "structure": {"cell": {"a": 8.109, "b": 8.724, "c": 9.301, "alpha": 67.77, "beta": 67.86, "gamma": 66.11}, "sites": [["Mn", "2i", 0.1289, 0.2689, 0.0346], ["H", "2i", 0.1662, 0.8494, 0.617], ["H", "2i", 0.2125, 0.5864, 0.3777], ["H", "2i", 0.4465, 0.9358, 0.463], ["H", "2i", 0.4933, 0.6758, 0.2254], ["C", "2i", 0.056, 0.7636, 0.0094], ["C", "2i", 0.1402, 0.0806, 0.2033], ["C", "2i", 0.3014, 0.324, 0.0752], ["C", "2i", 0.3006, 0.7532, 0.6232], ["C", "2i", 0.3068, 0.1312, 0.913], ["C", "2i", 0.3134, 0.582, 0.7148], ["C", "2i", 0.3492, 0.4914, 0.3773], ["C", "2i", 0.3661, 0.3188, 0.4614], ["C", "2i", 0.4596, 0.8032, 0.5348], ["C", "2i", 0.4903, 0.4595, 0.7101], ["O", "2i", 0.157, 0.9538, 0.3052], ["O", "2i", 0.167, 0.7877, 0.0382], ["O", "2i", 0.4074, 0.3587, 0.0998], ["O", "2i", 0.4216, 0.0349, 0.843], ["S", "2i", 0.1018, 0.5266, 0.8143], ["Cl", "2i", 0.1675, 0.2507, 0.5584]], "relaxed_in": "r²SCAN+rVV10", "starting_structure": "a measured one from the Crystallography Open Database"}, "values": {"mean_charges_e": {"Mn": 1.08, "H": 0.08, "C": 0.39, "O": -1.19, "S": -0.28, "Cl": -0.26}, "charges_of_unlike_sites_e": {"C1": 1.01, "C2": 0.97, "C3": 1.02, "C4": 0.0, "C5": 0.97, "C6": -0.16, "C7": 0.03, "C8": 0.03, "C9": 0.02, "C10": 0.01}, "mean_basin_volumes_Å3": {"Mn": 8.3, "H": 6.1, "C": 10.1, "O": 19.5, "S": 23.2, "Cl": 31.4}}, "ground_state": {"method": "r²SCAN+rVV10", "program": "our DFT code", "energy_above_hull_meV_per_atom": 340, "magnetic_order": "none"}, "run_times": {"this_property": ["Our DFT code, r²SCAN+rVV10 single point with Bader charges (42 atoms, 80 k-points): 44 s on 16 vCPUs (AMD EPYC)."]}}